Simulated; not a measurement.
{"formula": "NiCrSe2", "space_group": "P2_1/c", "property": "altermagnetism and spin splitting", "method": {"name": "r²SCAN+rVV10", "program": "dft", "known_error": "Its classing of a given order agreed with a second analysis for all 137 antiferromagnets in our tests, so it is as sure as the calculated order and structure."}, "notes": ["The remaining notes are on the crystal's structure and ground state.", "r²SCAN+rVV10 can give a metal moments that are too large, or that the real one lacks, and can choose the wrong order."], "caution": "The crystal's structure or ground state is in some doubt; see the notes after the results.", "structure": {"cell": {"a": 7.36, "b": 6.107, "c": 7.746, "beta": 119.26}, "sites": [["Ni", "4e", 0.141, 0.1362, 0.0662], ["Cr", "4e", 0.034, 0.5343, 0.8207], ["Se", "4e", 0.2033, 0.7482, 0.1445], ["Se", "4e", 0.3088, 0.2483, 0.3948]], "relaxed_in": "r²SCAN+rVV10", "starting_structure": "a calculated one from the Alexandria database"}, "values": {"is_altermagnet": false, "largest_spin_moment_within_a_sphere_μB": 3.03, "best_other_order_less_best_altermagnet_meV_per_magnetic_atom": -69}, "ground_state": {"method": "r²SCAN+rVV10", "program": "dft", "energy_above_hull_meV_per_atom": 153, "magnetic_order": "antiferromagnetic"}, "notes_on_the_results": {"notes": ["In the calculated order, spins are parallel out to 2.46 Å, and opposed in all of the Cr–Ni pairs at 2.67 Å and in all at 2.69 Å. The real crystal's pattern can be another.", "It isn't an altermagnet, since a translation takes one spin's atoms to the other's, which makes the two spins' bands the same at every k-point. Of the orders that were searched, the best altermagnet lies 69 meV per Ni or Cr atom higher. That compares the best order of each sort on the structure and k-points of the search's rougher runs, and so leaves out what each gains by relaxing.", "The remaining notes are on the crystal's structure and ground state.", "The ground state's bands, in r²SCAN+rVV10, touch or overlap only slightly, and that functional can close a real gap."]}}